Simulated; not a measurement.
{"formula": "C4H12I5N", "space_group": "C2/c", "property": "spin–orbit splittings at the band edges", "method": {"name": "r²SCAN with spin–orbit coupling", "program": "dft", "known_error": "In our tests on 11 semiconductors with no atom heavier than tellurium, r²SCAN's split-off energies were typically 5% under the measured ones (in Carrier and Wei, arXiv:cond-mat/0403409), while its gaps are usually too narrow, and its spin splittings have had only one test against measurement (Sakano et al., arXiv:1205.3005)."}, "notes": ["The bands, and so the gap, were made self-consistent with spin–orbit coupling, with no atom moved.", "The crystal has an inversion, which with time reversal keeps every level twofold, so no band's spins are split.", "Coordinates of k are in the reciprocal axes of the conventional cell.", "The remaining notes are on the crystal's structure and ground state.", "With spin–orbit coupling a gap in r²SCAN+rVV10 is usually too narrow, so it needn't be nearer the real one than the gap without."], "caution": "The crystal's structure or ground state is in some doubt; see the notes after the results.", "structure": {"cell": {"a": 13.267, "b": 13.343, "c": 8.574, "beta": 106.82}, "sites": [["C", "8f", 0, 0.1106, 0.1082], ["C", "8f", 0.0959, 0.2402, 0.2919], ["H", "8f", 0.07, 0.0636, 0.42], ["H", "8f", -0.0009, 0.1585, 0.0052], ["H", "8f", 0.0942, 0.2858, 0.186], ["H", "8f", 0.071, 0.0648, 0.1419], ["H", "8f", 0.0948, 0.2878, 0.3946], ["H", "8f", 0.1652, 0.1921, 0.3225], ["N", "4e", 0, 0.1754, 0.25], ["I", "4e", 0, 0.6765, 0.25], ["I", "8f", 0.1606, 0.4775, 0.692], ["I", "8f", 0.191, 0.1259, 0.8297]], "relaxed_in": "r²SCAN+rVV10", "starting_structure": "a measured one from the Crystallography Open Database"}, "values": {"r²SCAN_gap_without_the_coupling_eV": 1.47, "r²SCAN_gap_with_the_coupling_eV": 1.3, "valence_top_at": "zone-boundary point k = (0, 1, 0)", "conduction_bottom_at": "zone-boundary point k = (0, 1, 0)", "valence_spin_splitting_meV": 0, "valence_spin_splitting_coefficient_α_eV_Å": 0, "conduction_spin_splitting_meV": 0, "conduction_spin_splitting_coefficient_α_eV_Å": 0}, "ground_state": {"method": "r²SCAN+rVV10", "program": "dft", "energy_above_hull_meV_per_atom": 72, "magnetic_order": "none"}, "notes_on_the_results": {"notes": ["Without the coupling, neither edge is a threefold level that lies clear of the other bands, so no split-off energy is given.", "The remaining notes are on the crystal's structure and ground state.", "The crystal's relaxation moved far from the starting structure.", "In our tests on crystals of molecules, so narrow a gap in r²SCAN+rVV10 was typically 25 to 40% narrower than HSE06's, which may itself be too narrow."]}, "run_times": {"this_property": ["r²SCAN single point (44 atoms, 12 k-points): 22 s on 4 vCPUs (Intel Xeon).", "r²SCAN single point (44 atoms, 60 k-points): 22 s on 16 vCPUs (Intel Xeon).", "r²SCAN single point with band energies, 4 runs (44 atoms, 12 k-points): from 7 s (bands at 7 k-points) to 40 s (bands at 50 k-points) on 16 vCPUs (Intel Xeon), summing to 83 s.", "r²SCAN+SOC single point with band energies (44 atoms, 12 k-points, with a search for the band edges over many further k-points): 48 s on 16 vCPUs (Intel Xeon).", "Together these used 42 vCPU-minutes."]}}